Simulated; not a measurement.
{"formula": "Ba2YCu3O7", "space_group": "Pmmm", "property": "relaxed structure and ground state", "method": {"name": "r²SCAN", "program": "dft", "in_general": "The crystal is relaxed with density functional theory in a plane-wave PAW code, using r²SCAN, a meta-GGA functional, with spin. DFT starts from a learned potential's guess (PET-MAD or PET-OMat) where that lies near the starting structure, and from the starting structure too where the guess goes far. A few collinear magnetic orders are tried wherever a moment survives, and the relaxation keeps the starting symmetry unless such an order lowers it. All this is at 0 K, for perfectly ordered crystals, without zero-point energy, spin–orbit coupling, a Hubbard U or long-range dispersion forces.", "caveats": ["The ground state's runs didn't search the filling of the open d or f shell, so a state of lower energy, perhaps with a gap, may have been missed."]}, "structure": {"cell": {"a": 3.82, "b": 3.868, "c": 11.638}, "sites": [["Ba", "2q", 0, 0, 0.318], ["Y", "1a", 0, 0, 0], ["Cu", "1h", 0.5, 0.5, 0.5], ["Cu", "2t", 0.5, 0.5, 0.1455], ["O", "1d", 0.5, 0, 0.5], ["O", "2r", 0, 0.5, 0.1222], ["O", "2s", 0.5, 0, 0.1223], ["O", "2t", 0.5, 0.5, 0.3411]], "relaxed_in": "r²SCAN", "starting_structure": "a measured one from the Crystallography Open Database", "before_relaxation": {"space_group": "Pmmm", "cell": {"a": 3.814, "b": 3.881, "c": 11.639}, "sites": [["Ba", "2q", 0, 0, 0.3173], ["Y", "1a", 0, 0, 0], ["Cu", "1h", 0.5, 0.5, 0.5], ["Cu", "2t", 0.5, 0.5, 0.1455], ["O", "1d", 0.5, 0, 0.5], ["O", "2r", 0, 0.5, 0.1225], ["O", "2s", 0.5, 0, 0.123], ["O", "2t", 0.5, 0.5, 0.3412]]}}, "values": {"volume_Å3_per_atom": 13.23, "density_g_per_cm3": 6.43, "formation_energy_eV_per_atom": -2.057, "cohesive_energy_eV_per_atom": 5.12, "band_gap_eV": 0.0, "magnetic_order": "antiferromagnetic", "net_spin_moment_μB_per_formula_unit": 0.0, "largest_atomic_spin_moment_μB": 0.4}, "measured": ["Measured at an unlisted temperature: a = 3.814 Å, b = 3.881 Å and c = 11.639 Å (Capponi et al., Europhysics Letters (EPL), 1987; COD 1001455). The relaxed volume is 0.2% smaller. In the measured cell, the relaxed fractional coordinates put every atom within 0.01 Å of its measured place."], "notes_on_the_results": {"notes": ["Relaxed Ba₂YCu₃O₇: space group Pmmm, 13 atoms in the primitive cell, 13.23 Å³ per atom, 6.43 g/cm³", "Neighbours: Ba has 10 O at 2.73 to 2.99 Å. Y has 8 O (4 at 2.38 and 4 at 2.40 Å) [YO₈ cube]. Cu1 has 4 O (2 at 1.85 and 2 at 1.93 Å) [CuO₄ square]. Cu2 has 5 O (2 at 1.93, 2 at 1.95 and 1 at 2.28 Å) [CuO₅ square pyramid]. O1 has 2 Cu at 1.93 Å (180° apart) and 4 Ba at 2.85 Å. O2 and O3 have 2 Cu at 1.93 to 1.95 Å (164° apart), 2 Y at 2.38 to 2.40 Å and 2 Ba at 2.97 to 2.99 Å. O4 has 2 Cu at 1.85 and 2.28 Å (180° apart) and 4 Ba at 2.73 Å. The shortest Y–Cu distance is 3.20 Å, Ba–Cu 3.38 Å, Cu–Cu 3.39 Å, Ba–Y 3.70 Å, Ba–Ba 3.82 Å and Y–Y 3.82 Å.", "Formation energy: −2.057 eV per atom, from bcc Ba (space group Im-3m), hcp Y (space group P6_3/mmc, ferromagnetic in r²SCAN, unlike the real metal; the moments lower it by about 40 meV per atom), fcc Cu (space group Fm-3m) and O₂ molecules.", "Magnetism: antiferromagnetic, with no net moment. Spins are opposed in all of the Cu2–Cu2 pairs at 3.39 Å and in all at 3.82 Å. The pairs that O bridges at over 140° are Cu–O–Cu at 3.82 Å (164°) and 3.87 Å (164°), all opposed. The moments within atomic spheres, whose radii are about 0.4 of each atom's shortest bond and so grow with it, are Cu2 ±0.40 μB.", "This is the lowest state found from 12 collinear starts. On the structure relaxed from parallel spins, rougher runs with fewer k-points give the states these energies in meV per magnetic atom, by the share of Cu2–Cu2 pairs that are opposed: this order (all at 3.39 Å, all at 3.81 Å and all at 3.87 Å), −30; none at 3.39 Å, all at 3.81 Å and all at 3.87 Å, −25; parallel (0.1 μB on Cu), 0; no moments, +4.2. With each relaxed and with the full k-points, this state lies 26 meV per magnetic atom below the state without moments. The atoms that count as magnetic here are 2/3 of the Cu.", "Band gap (r²SCAN): none, so it is a metal. The density of states at the Fermi level, averaged over about 0.1 eV, is 0.19 per eV per atom."]}, "run_times": {"this_calculation": ["r²SCAN single point, 9 runs (13 atoms): from 13 s (120 k-points, light settings) to 40 s (120 k-points, spin-polarised, light settings) on 4 vCPUs, summing to 3.6 min.", "r²SCAN single point, 12 runs (spin-polarised): from 8 s (26 atoms, 64 k-points, light settings) to 1.7 min (13 atoms, 486 k-points) on 16 vCPUs, summing to 5.3 min.", "r²SCAN relaxation, 4 runs (5 steps): from 14 s to 38 s (both of those: 13 atoms, 240 k-points, spin-polarised) on 16 vCPUs, summing to 94 s.", "r²SCAN single point with band energies (26 atoms, 243 k-points, bands at 110 k-points, spin-polarised): 39 s on 16 vCPUs (AMD EPYC).", "Together these used 2.2 vCPU-hours."]}}